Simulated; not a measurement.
{"series": "Ions by the loss of H from MH2(OMe2), in the gas", "what_changes": "the central atom, M", "about": "These values are gathered from the members' own records, and the series may have further members that aren't given here. A pair of members is compared in the methods that have both. The methods disagree on it if two put it in opposite orders, each by more than any stated margin, and it's otherwise too close to tell if one is within that margin. Signs are counted likewise. A percentage is null where the mean size is within the margin. Agreement between methods doesn't show that they're right.", "quantities": [{"quantity": "the threshold at 0 K of dissociative attachment, with the electron on what is lost, in eV", "methods_and_checks": ["A threshold is the least energy that an electron has to bring for the parts at rest, with no barrier or resonance calculated, and a negative one means that the step gives out energy. Single points in PySCF, in a triple-zeta basis with diffuse functions (quadruple zeta for CCSD(T)), on ωB97X-D3(BJ) structures, with a shared spin–orbit shift and, unless the value is vertical, zero-point energy. A member may never have been made. Each ion has the lowest form that any start reached. Other isomers weren't searched for, and may lie lower. Thresholds of attachment aren't checked against measurements."], "members": [{"member": "e⁻ + SiH2(OMe2) → SiH(OMe2) + H⁻", "ωB97M-V": 2.6, "PBE0-D3(BJ)": 2.57, "r²SCAN-D4": 2.49, "B2GP-PLYP-D3(BJ)": 2.72, "CCSD(T)": 2.59}, {"member": "e⁻ + GeH2(OMe2) → GeH(OMe2) + H⁻", "ωB97M-V": 2.24, "PBE0-D3(BJ)": 2.3, "r²SCAN-D4": 2.25, "B2GP-PLYP-D3(BJ)": 2.42, "CCSD(T)": 2.3}, {"member": "e⁻ + SnH2(OMe2) → SnH(OMe2) + H⁻", "ωB97M-V": 2.0, "PBE0-D3(BJ)": 2.06, "r²SCAN-D4": 2.0, "B2GP-PLYP-D3(BJ)": 2.15, "CCSD(T)": 2.04}], "agreement": {"margin": 0.05, "all methods": {"on_each_member's_sign": {"agree": 3, "disagree": 0}, "on_each_pair's_order": {"agree": 3, "disagree": 0}}, "PBE0-D3(BJ) against ωB97M-V": {"on_each_member's_sign": {"agree": 3, "disagree": 0}, "on_each_pair's_order": {"agree": 3, "disagree": 0}, "mean_difference": 0.03, "mean_absolute_difference_as_percent_of_the_mean_size": 2.2, "mean_absolute_difference_in_changes_between_members_as_percent_of_their_mean_size": 15.0}, "r²SCAN-D4 against ωB97M-V": {"on_each_member's_sign": {"agree": 3, "disagree": 0}, "on_each_pair's_order": {"agree": 3, "disagree": 0}, "mean_difference": -0.0333, "mean_absolute_difference_as_percent_of_the_mean_size": 1.8, "mean_absolute_difference_in_changes_between_members_as_percent_of_their_mean_size": 20.0}, "B2GP-PLYP-D3(BJ) against ωB97M-V": {"on_each_member's_sign": {"agree": 3, "disagree": 0}, "on_each_pair's_order": {"agree": 3, "disagree": 0}, "mean_difference": 0.15, "mean_absolute_difference_as_percent_of_the_mean_size": 6.6, "mean_absolute_difference_in_changes_between_members_as_percent_of_their_mean_size": 10.0}, "CCSD(T) against ωB97M-V": {"on_each_member's_sign": {"agree": 3, "disagree": 0}, "on_each_pair's_order": {"agree": 3, "disagree": 0}, "mean_difference": 0.03, "mean_absolute_difference_as_percent_of_the_mean_size": 1.6, "mean_absolute_difference_in_changes_between_members_as_percent_of_their_mean_size": 11.7}}}, {"quantity": "the threshold at 0 K of dissociative ionisation, in eV", "methods_and_checks": ["A threshold is the least energy that an electron has to bring for the parts at rest, with no barrier or resonance calculated, and a negative one means that the step gives out energy. Single points in PySCF, in a triple-zeta basis with diffuse functions (quadruple zeta for CCSD(T)), on ωB97X-D3(BJ) structures, with a shared spin–orbit shift and, unless the value is vertical, zero-point energy. A member may never have been made. Each ion has the lowest form that any start reached. Other isomers weren't searched for, and may lie lower. The check that follows covers only the members that are marked as within it. On 16 measured thresholds of dissociative ionisation (of halomethanes, three hydrides and three carbonyls), ωB97M-V is off by a mean of 0.25 eV (2.1%), which passes the limit of 3% that was set beforehand, as do its trends."], "members": [{"member": "e⁻ + SiH2(OMe2) → SiH(OMe2)⁺ + H + 2 e⁻", "ωB97M-V": 9.12, "PBE0-D3(BJ)": 9.2, "r²SCAN-D4": 9.3, "B2GP-PLYP-D3(BJ)": 9.06, "CCSD(T)": 9.19}, {"member": "e⁻ + SnH2(OMe2) → SnH(OMe2)⁺ + H + 2 e⁻", "ωB97M-V": 8.7, "PBE0-D3(BJ)": 8.64, "r²SCAN-D4": 8.77, "B2GP-PLYP-D3(BJ)": 8.55, "CCSD(T)": 8.71}], "agreement": {"margin": 0.05, "all methods": {"on_each_member's_sign": {"agree": 2, "disagree": 0}, "on_each_pair's_order": {"agree": 1, "disagree": 0}}, "PBE0-D3(BJ) against ωB97M-V": {"on_each_member's_sign": {"agree": 2, "disagree": 0}, "on_each_pair's_order": {"agree": 1, "disagree": 0}, "mean_difference": 0.01, "mean_absolute_difference_as_percent_of_the_mean_size": 0.8, "mean_absolute_difference_in_changes_between_members_as_percent_of_their_mean_size": 33.3}, "r²SCAN-D4 against ωB97M-V": {"on_each_member's_sign": {"agree": 2, "disagree": 0}, "on_each_pair's_order": {"agree": 1, "disagree": 0}, "mean_difference": 0.125, "mean_absolute_difference_as_percent_of_the_mean_size": 1.4, "mean_absolute_difference_in_changes_between_members_as_percent_of_their_mean_size": 26.2}, "B2GP-PLYP-D3(BJ) against ωB97M-V": {"on_each_member's_sign": {"agree": 2, "disagree": 0}, "on_each_pair's_order": {"agree": 1, "disagree": 0}, "mean_difference": -0.105, "mean_absolute_difference_as_percent_of_the_mean_size": 1.2, "mean_absolute_difference_in_changes_between_members_as_percent_of_their_mean_size": 21.4}, "CCSD(T) against ωB97M-V": {"on_each_member's_sign": {"agree": 2, "disagree": 0}, "on_each_pair's_order": {"agree": 1, "disagree": 0}, "mean_difference": 0.04, "mean_absolute_difference_as_percent_of_the_mean_size": 0.4, "mean_absolute_difference_in_changes_between_members_as_percent_of_their_mean_size": 14.3}}}, {"quantity": "the threshold at 0 K of dissociative attachment, with the electron on what remains, in eV", "methods_and_checks": ["A threshold is the least energy that an electron has to bring for the parts at rest, with no barrier or resonance calculated, and a negative one means that the step gives out energy. Single points in PySCF, in a triple-zeta basis with diffuse functions (quadruple zeta for CCSD(T)), on ωB97X-D3(BJ) structures, with a shared spin–orbit shift and, unless the value is vertical, zero-point energy. A member may never have been made. Each ion has the lowest form that any start reached. Other isomers weren't searched for, and may lie lower. Thresholds of attachment aren't checked against measurements."], "members": [{"member": "e⁻ + SiH2(OMe2) → SiH(OMe2)⁻ (as loosely held pieces) + H", "note": "SiH(OMe2)⁻ has 1 stretched or broken Si–O bond (4.66 Å). Without the long bond, its pieces are SiH (Hirshfeld charge -0.89) and C2H6O (Hirshfeld charge -0.12). So this value isn't comparable with an intact ion's. In ωB97M-V the form found of SiH(OMe2)⁻ lies 1.46 eV above Si(OMe)⁻ and CH4, which were calculated separately, so it's at best metastable, and a loose complex of those would be lower.", "ωB97M-V": 2.79, "PBE0-D3(BJ)": 2.39, "r²SCAN-D4": 2.35, "B2GP-PLYP-D3(BJ)": 2.65, "CCSD(T)": 2.63}, {"member": "e⁻ + SnH2(OMe2) → SnH(OMe2)⁻ (as loosely held pieces) + H", "note": "SnH(OMe2)⁻ has 1 stretched or broken Sn–O bond (4.91 Å). Without the long bond, its pieces are SnH (Hirshfeld charge -0.89) and C2H6O (Hirshfeld charge -0.11). So this value isn't comparable with an intact ion's. In ωB97M-V the form found of SnH(OMe2)⁻ lies 1.12 eV above Sn(OMe)⁻ and CH4, which were calculated separately, so it's at best metastable, and a loose complex of those would be lower.", "ωB97M-V": 1.95, "PBE0-D3(BJ)": 1.7, "r²SCAN-D4": 1.7, "B2GP-PLYP-D3(BJ)": 1.9, "CCSD(T)": 1.88}], "agreement": {"margin": 0.05, "all methods": {"on_each_member's_sign": {"agree": 2, "disagree": 0}, "on_each_pair's_order": {"agree": 1, "disagree": 0}}, "PBE0-D3(BJ) against ωB97M-V": {"on_each_member's_sign": {"agree": 2, "disagree": 0}, "on_each_pair's_order": {"agree": 1, "disagree": 0}, "mean_difference": -0.325, "mean_absolute_difference_as_percent_of_the_mean_size": 13.7, "mean_absolute_difference_in_changes_between_members_as_percent_of_their_mean_size": 17.9}, "r²SCAN-D4 against ωB97M-V": {"on_each_member's_sign": {"agree": 2, "disagree": 0}, "on_each_pair's_order": {"agree": 1, "disagree": 0}, "mean_difference": -0.345, "mean_absolute_difference_as_percent_of_the_mean_size": 14.6, "mean_absolute_difference_in_changes_between_members_as_percent_of_their_mean_size": 22.6}, "B2GP-PLYP-D3(BJ) against ωB97M-V": {"on_each_member's_sign": {"agree": 2, "disagree": 0}, "on_each_pair's_order": {"agree": 1, "disagree": 0}, "mean_difference": -0.095, "mean_absolute_difference_as_percent_of_the_mean_size": 4.0, "mean_absolute_difference_in_changes_between_members_as_percent_of_their_mean_size": 10.7}, "CCSD(T) against ωB97M-V": {"on_each_member's_sign": {"agree": 2, "disagree": 0}, "on_each_pair's_order": {"agree": 1, "disagree": 0}, "mean_difference": -0.115, "mean_absolute_difference_as_percent_of_the_mean_size": 4.9, "mean_absolute_difference_in_changes_between_members_as_percent_of_their_mean_size": 10.7}}}]}